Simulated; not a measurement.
{"formula": "Sr3CaNi2W2O12", "space_group": "P1", "property": "refractive index and optical absorption", "method": {"name": "r²SCAN+U by independent particles, moved to HSE06's gap, without excitons, local fields, phonons or spin–orbit coupling", "program": "dft", "known_error": "We have no test on magnets, and in our tests on 54 other crystals with direct gaps over 1.2 eV, it missed the refractive index measured below the gap by 3% on average."}, "notes": ["In a magnet one shift for all transitions is crude, and those within an ion's own shell, which colour many such crystals, are missing. If p, d or f levels of W form a band edge, spin–orbit coupling mixes them, which can brighten a weak or forbidden transition, though not one that parity forbids.", "Spin–orbit coupling, which is left out, narrows the band gap by an estimated 0.06 eV, and may move the onsets by as much.", "The onsets share the error of HSE06's gap. In our tests on 44 magnetic insulators of 3d metals, HSE06 missed the measured gap, mostly an edge of absorption, by 0.7 eV on average, and was usually too wide.", "The remaining notes are on the crystal's structure and ground state.", "In our tests on oxides of divalent Mn or Ni, the gap in r²SCAN with a U was mostly too narrow, by up to 1.8 eV.", "r²SCAN+U can choose the wrong magnetic order, or give one to a crystal that really has none."], "structure": {"cell": {"a": 5.553, "b": 5.56, "c": 7.855, "alpha": 90.08, "beta": 90.03, "gamma": 90}, "sites": [["Sr", "1a", 0, 0, 0], ["Sr", "1a", 0.009, 0.0439, 0.5013], ["Sr", "1a", 0.5072, 0.5047, 0.0009], ["Ca", "1a", 0.5015, 0.5581, 0.4992], ["Ni", "1a", 0.0055, 0.5227, 0.7491], ["Ni", "1a", 0.5053, 0.0252, 0.2519], ["W", "1a", 0.0039, 0.523, 0.2538], ["W", "1a", 0.5072, 0.0241, 0.748], ["O", "1a", 0.0574, 0.5174, 0.0118], ["O", "1a", 0.2194, 0.7913, 0.2767], ["O", "1a", 0.2373, 0.81, 0.7276], ["O", "1a", 0.2786, 0.3185, 0.2933], ["O", "1a", 0.3039, 0.2991, 0.7086], ["O", "1a", 0.4516, 0.0422, 0.9896], ["O", "1a", 0.5579, 0.9927, 0.5085], ["O", "1a", 0.7178, 0.7543, 0.7816], ["O", "1a", 0.7388, 0.7382, 0.2201], ["O", "1a", 0.7782, 0.233, 0.7716], ["O", "1a", 0.7967, 0.2511, 0.2277], ["O", "1a", 0.9328, 0.5263, 0.4924]], "relaxed_in": "r²SCAN+U (U = 2.4 eV on Ni and 3 eV on W)", "starting_structure": "a calculated one from the Materials Project"}, "values": {"refractive_index_at_long_wavelengths": 2.13, "electronic_permittivity": 4.53, "refractive_index_at_589_nm": 2.19, "refractive_index_at_589_nm_by_polarisation": {"at 48° from b": 2.19, "at 33° from c": 2.19, "at 34° from a": 2.2}, "birefringence_at_long_wavelengths": 0.011, "birefringence_at_589_nm": 0.011, "abbe_number": 24, "onset_of_direct_absorption_at_1_per_μm_eV": 4.56, "onset_above_band_gap_eV": 0.16, "onset_of_direct_absorption_at_10_per_μm_eV": 4.65, "direct_absorption_at_589_nm_per_μm": 0, "efficiency_of_an_ideal_solar_cell_0.5_μm_thick_by_direct_absorption_percent": 0.0}, "ground_state": {"method": "r²SCAN+U", "program": "dft", "energy_above_hull_meV_per_atom": 10, "magnetic_order": "antiferromagnetic"}, "notes_on_the_results": {"notes": ["Every transition is moved up by 0.87 eV, which makes the least direct gap 4.39 eV, as in HSE06. That is also its band gap.", "The transition across r²SCAN+U's least direct gap is forbidden or nearly so: its Kane energy 2|p|²/m is under 0.01 eV. The first transition at that point whose mean Kane energy is 1 eV or more lies 0.95 eV higher.", "The polarisations' onsets lie close together: their spread, from where one reaches 1 per μm to where all do, is 0.04 eV.", "Up to 11 eV, the mean ε₂, smoothed, has a peak of 8.7 at 5.7 eV."]}, "run_times": {"this_property": ["HSE06 single point with band energies (40 atoms, 12 k-points, bands at 4 k-points, spin-polarised): 3.6 min on 16 vCPUs (AMD EPYC).", "r²SCAN+U single point with independent-particle optics, 2 runs (40 atoms, 90 k-points, spin-polarised): 7.6 min (1 k-point for the optics, 145 empty bands) and 1.8 h (189 empty bands) on 16 vCPUs (AMD EPYC).", "Together these used 33 vCPU-hours."]}}